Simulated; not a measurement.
{"formula": "ScCr2Ga4", "space_group": "I4/mmm", "property": "plasma frequency and Fermi velocity", "method": {"name": "r²SCAN", "program": "The DFT code and BoltzTraP2 26.3.1", "known_error": "In our tests on 28 metals, its plasma frequencies missed the measured ones by 13% in the median and were mostly too high, most of all in the magnets Fe and FeSn, at 1.7 and 2.6 times the measured."}, "notes": ["BoltzTraP2 interpolated the bands from 237 irreducible k-points. The sums over the Fermi surface are at 300 K, without spin–orbit coupling. The plasma frequency is Drude's, unscreened. All electrons are taken to have one mean free path λ, which isn't calculated. Correlations that make electrons heavier are left out.", "These are the figures of the magnetic order that is given, and can change much with that order.", "The remaining notes are on the crystal's structure and ground state.", "r²SCAN puts the magnetic metals Cr, Fe and Co too low in energy beside many of their compounds, so one that has been made can seem unstable, most of all where that element is among its competing phases.", "r²SCAN can give a metal moments that are too large, or that the real one lacks, and can choose the wrong order."], "values": {"plasma_frequency_eV": 3.01, "rms_fermi_velocity_1e5_m_per_s": 4.12, "resistivity_times_mean_free_path_1e-16_ohm_m2": 22.9, "lowest_plasma_frequency_eV": 2.61, "highest_plasma_frequency_eV": 3.19, "resistivity_times_mean_free_path_along_best_axis_1e-16_ohm_m2": 21.0, "resistivity_times_mean_free_path_along_worst_axis_1e-16_ohm_m2": 27.8}, "structure": {"cell": {"a": 6.565, "c": 5.139}, "sites": [["Sc", "2a", 0, 0, 0], ["Cr", "4d", 0, 0.5, 0.25], ["Ga", "8h", 0.3021, 0.3021, 0]], "relaxed_in": "r²SCAN", "starting_structure": "a calculated one from the Alexandria database"}, "ground_state": {"method": "r²SCAN", "program": "dft", "energy_above_hull_meV_per_atom": 29, "magnetic_order": "antiferromagnetic"}, "notes_on_the_results": {"notes": ["The plasma frequency is 3.19 eV in the ab plane and 2.61 along c, with a root mean square of 3.01. On their own k-mesh, these sums have 0.32 states per eV and atom at the Fermi level.", "The resistivity times λ is 21.0 × 10⁻¹⁶ Ω m² in the ab plane and 27.8 along c, with a harmonic mean of 22.9."]}, "run_times": {"this_property": ["r²SCAN single point with band energies, 5 runs (14 atoms, 384 k-points, spin-polarised): from 17 s (bands at 100 k-points) to 61 s (bands at 237 k-points) on 16 vCPUs, summing to 3.3 min.", "BoltzTraP2, band interpolation and Boltzmann transport, 3 runs (14 atoms, 12 bands): from 3 s (42 irreducible k-points) to 4 s (237 irreducible k-points) on 4 vCPUs (AMD EPYC), summing to 10 s.", "Together these used 54 vCPU-minutes."]}}